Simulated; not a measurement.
{"formula": "SrLa2Se4", "space_group": "Fd-3m", "property": "lattice thermal conductivity", "of": {"temperature_K": 600}, "method": {"name": "the phonons' Boltzmann equation with three-phonon, four-phonon and isotope scattering, and wave-like tunnelling between branches, on forces from r²SCAN+rVV10", "program": "The DFT code, phono3py 4.13 and FourPhonon 1.3, with our own scripts for the force constants", "known_error": "In our test of r²SCAN near 300 K on 44 crystals that are bonded in three dimensions, it lay typically 13% above single crystals' measured values and 50% above polycrystals', and one in ten was off by a factor of 2."}, "notes": ["The crystal is taken as perfectly ordered, and any mixing of its elements on one kind of site, as in a solid solution, would usually lower the conductivity, and greatly if their masses differ widely.", "The conductivity is a mean over directions, for the perfect lattice as it is at 0 K, whether or not that survives to this temperature.", "The force constants were fitted to the forces in 44 randomly displaced supercells, with Born charges found by perturbation theory with r²SCAN.", "The strongest bonds set the cubic forces' share, which says little of a loosely held atom.", "The carriers' medians are weighted by the heat that each mode carries, and that of the free path needn't be the product of the other two. These medians follow whichever modes still carry the heat, so more scattering can raise them.", "Branches are counted from the lowest at each wavevector.", "The phonons' mesh has 729 wavevectors, and a listed mode's share of the heat is that of all its equivalent wavevectors together. The modes nearest Γ also stand for the longer waves that the mesh misses, so their shares, and those of the lowest frequencies, depend on the mesh. The four-phonon rates are sampled at random, so the lifetime and share of a mode that is scattered mostly that way can be far off.", "Tunnelling between branches is in the conductivity, and is left out of the shares of the heat and of the medians.", "Wavevectors q are in the reciprocal axes of the conventional cell.", "The remaining notes are on the crystal's structure and ground state.", "The gap in r²SCAN+rVV10 is typically 20 to 30% too narrow, by our tests."], "caution": "The crystal's structure or ground state is in some doubt; see the notes after the results.", "structure": {"origin_choice": 2, "cell": {"a": 12.594}, "sites": [["Sr", "8a", 0.125, 0.125, 0.125], ["La", "16d", 0.5, 0.5, 0.5], ["Se", "32e", 0.2615, 0.2615, 0.2615]], "relaxed_in": "r²SCAN+rVV10", "starting_structure": "a guess, made by putting other elements into a known structure and scaling its cell"}, "values": {"conductivity_W_per_m_K": 1.1, "isotopically_pure_conductivity_W_per_m_K": 1.1, "conductivity_in_100_nm_grains_W_per_m_K": 0.91, "frequency_below_which_heat_is_carried_in_100_nm_grains_cm-1": {"50%": 34, "90%": 121}, "percent_of_heat_by_the_lowest_three_branches_in_100_nm_grains": 52, "lattice_thermal_diffusivity_mm2_per_s": 0.94, "isochoric_heat_capacity_MJ_per_m3_K": 1.15, "heat_carriers": {"median_free_path_nm": 8.7, "median_speed_km_per_s": 1.7, "median_lifetime_ps": 5.4, "percent_of_heat_capacity_that_carries_half_the_heat": 2.0}, "frequency_below_which_heat_is_carried_cm-1": {"50%": 29, "90%": 106}, "percent_of_heat_by_frequency_cm-1": {"0 to 20": 33, "20 to 40": 30, "40 to 60": 10, "60 to 80": 9, "80 to 100": 5, "100 to 120": 3, "120 to 140": 3, "140 to 160": 2, "over 160": 3}, "percent_of_heat_by_branch": {"1": 18, "2": 23, "3": 19, "4": 2, "5": 5, "6": 6, "7 to 42": 26}, "modes_that_carry_the_most_heat": [{"branch": 3, "at": "q = (1/9, 1/9, 1/9)", "equivalent_wavevectors": 8, "frequency_cm-1": 19, "speed_km_per_s": 3.8, "lifetime_ps": 33, "percent_of_heat": 8.9}, {"branch": 3, "at": "q = (2/9, 0, 0)", "equivalent_wavevectors": 6, "frequency_cm-1": 20, "speed_km_per_s": 3.3, "lifetime_ps": 25, "percent_of_heat": 3.7}, {"branch": 1, "at": "q = (1/3, 1/9, 1/9)", "equivalent_wavevectors": 24, "frequency_cm-1": 14, "speed_km_per_s": 1.9, "lifetime_ps": 21, "percent_of_heat": 3.1}, {"branch": 2, "at": "q = (2/9, 2/9, 0)", "equivalent_wavevectors": 12, "frequency_cm-1": 15, "speed_km_per_s": 1.8, "lifetime_ps": 38, "percent_of_heat": 2.6}, {"branch": 2, "at": "q = (1/3, 1/3, 1/9)", "equivalent_wavevectors": 24, "frequency_cm-1": 21, "speed_km_per_s": 1.9, "lifetime_ps": 17, "percent_of_heat": 2.4}, {"branch": 2, "at": "q = (2/9, 0, 0)", "equivalent_wavevectors": 6, "frequency_cm-1": 10, "speed_km_per_s": 1.7, "lifetime_ps": 56, "percent_of_heat": 2.2}, {"branch": 1, "at": "q = (2/9, 0, 0)", "equivalent_wavevectors": 6, "frequency_cm-1": 10, "speed_km_per_s": 1.7, "lifetime_ps": 56, "percent_of_heat": 2.2}, {"branch": 3, "at": "q = (2/9, 2/9, 0)", "equivalent_wavevectors": 12, "frequency_cm-1": 29, "speed_km_per_s": 3.0, "lifetime_ps": 9.6, "percent_of_heat": 1.9}], "heat_capacity_weighted_anharmonic_linewidth_percent_of_frequency": 3.8, "cubic_forces_at_classical_thermal_displacements_percent_of_harmonic": 30, "four_phonon_percent_of_heat_carrying_phonons_scattering": 20, "tunnelling_percent_of_conductivity": 21}, "ground_state": {"method": "r²SCAN+rVV10", "program": "dft", "energy_above_hull_meV_per_atom": 153, "magnetic_order": "none"}, "notes_on_the_results": {"notes": ["The conductivity would be 24% higher without four-phonon scattering, and 3% lower in the relaxation-time approximation.", "Our own correction for the longest sound waves, which phono3py's mesh samples poorly, gives 8% of the conductivity.", "The grains' walls are taken to scatter every phonon. The conductivity in grains includes 0.23 W/(m K) of tunnelling, which was calculated again with the walls' scattering added to the modes' widths.", "Tunnelling isn't calculated again for the mean values without four-phonon scattering and with one isotope of each element, but is held at 0.23 W/(m K).", "By the fitted force constants, the lowest optical mode at Γ is 33 cm⁻¹, with 58% of its kinetic energy on La and 42% on Se; and the lowest mode of the waves that double the cell, at L, is 20 cm⁻¹, moving the atoms mostly across the wavevector, with 48% of its kinetic energy on Se and 45% on La. Under 40 cm⁻¹ the fit can be off by tens of cm⁻¹, and can hide a weak instability. A mode can be low because its atoms are heavy, so these shares needn't show which atom is held most loosely.", "A separate calculation of its harmonic spectrum, by frozen waves, found no imaginary mode at its own wavevectors.", "The remaining notes are on the crystal's structure and ground state.", "The crystal lies 153 meV per atom above another structure of this formula, one from the Materials Project in space group I-42d."]}, "run_times": {"this_property": ["Drawing of randomly displaced supercells: 1 s on 4 vCPUs (AMD EPYC).", "r²SCAN+rVV10 single point, 48 runs: from 12 s (42 atoms, 4 k-points) to 1.9 min (70 atoms, 9 k-points) on 16 vCPUs, summing to 29 min.", "r²SCAN DFPT permittivity and Born charges with their ground state (14 atoms, 3×3×3 k-mesh, further k-points of its own for the field's response): 41 s on 16 vCPUs (Intel Xeon).", "phono3py and FourPhonon, phonon Boltzmann transport with three-phonon scattering and randomly sampled four-phonon processes, after a fit of force constants to given forces (14 atoms, 729 three-phonon q-points): 93 s on 16 vCPUs (AMD EPYC).", "Together these used 8.3 vCPU-hours."]}}